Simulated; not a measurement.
{"formula": "CaPd2In2", "space_group": "P2_1/m", "property": "orbital make-up of the electronic states", "method": {"name": "r²SCAN, with Löwdin's projections of the states", "program": "our DFT code", "known_error": "In our tests on 61 crystals, our DFT code and VASP agreed within 0.05 eV on a centre and 1 point on a share nine times in ten, but another choice of orbitals often changes a share by 10 to 60% of itself, and typically moves a centre by 0.1 eV, or by 0.3 for an early metal's d and 0.7 for a metal's p."}, "notes": ["Our DFT code projects the states on free atoms' orbitals, made orthogonal by Löwdin's method, and our own script averages over energy, so counts and shares are approximate.", "A shell's centre is the mean energy of the middle 80% of its filled states, over all its element's atoms, and its marks are the means around their 10% and 90% points. Its count includes its share of the bonds, so a formally empty shell has one too.", "Energies are from the Fermi level, and states are counted down to −12 eV, or −17 for In 5s and In 5p. A shell may have gaps between its marks, so its centre is a mean and needn't be a level. Weight in a distant band can pull a mark far out, and the centre too.", "Densities of states are of both spins, and are converged to about 5%, except beside narrow peaks and in dips. Those at the Fermi level are averaged over about 0.1 eV, so beside a steep edge they take in its tail.", "The rest of the states lies in shells that aren't named, such as most elements' outer s, or in no orbital, as between the atoms. Most metals' empty p shells aren't projected on, so their neighbours' counts and shares take in part of that weight.", "The empty d shell of Ca is projected on for the shares, and not for the counts.", "The d shell of Ca is wide enough to take in part of the neighbours' states, so its weight at the Fermi level can be too high.", "These states are calculated without spin–orbit coupling, which would split In 5p."], "structure": {"cell": {"a": 5.218, "b": 4.721, "c": 9.043, "beta": 103.09}, "sites": [["Ca", "2e", 0.1889, 0.25, 0.2656], ["Pd", "2e", 0.1203, 0.25, 0.9111], ["Pd", "2e", 0.6892, 0.25, 0.5216], ["In", "2e", 0.2355, 0.25, 0.6304], ["In", "2e", 0.6473, 0.25, 0.9641]], "relaxed_in": "r²SCAN", "starting_structure": "a calculated one from the Alexandria database"}, "values": {"filled_shells": {"Pd 4d": {"electrons_per_atom": 9.4, "centre_eV": -3.02, "lower_mark_eV": -4.1, "upper_mark_eV": -2.0}, "In 5s": {"electrons_per_atom": 1.3, "centre_eV": -5.69, "lower_mark_eV": -7.8, "upper_mark_eV": -1.4}, "In 5p": {"electrons_per_atom": 2.2, "centre_eV": -2.66, "lower_mark_eV": -5.9, "upper_mark_eV": -0.4}}, "states_at_the_fermi_level_per_eV_per_atom": 0.44, "mean_states_per_eV_per_atom_in_ranges_from_the_fermi_level": {"−1.5 to 0 eV": 0.41, "−0.3 to 0 eV": 0.44, "0 to 0.3 eV": 0.46, "0 to 1.5 eV": 0.35}, "shares_at_the_fermi_level_percent": {"In 5p": 50, "Pd 4d": 19, "Ca 3d": 14, "In 5s": 7, "the rest": 10}, "states_at_the_fermi_level_per_eV_per_atom_of_its_element": {"Ca 3d": 0.31, "Pd 4d": 0.21, "In 5s": 0.077, "In 5p": 0.55}}, "ground_state": {"method": "r²SCAN", "program": "our DFT code", "energy_above_hull_meV_per_atom": 45, "magnetic_order": "none"}, "notes_on_the_results": {"notes": ["Within 1.5 eV of the Fermi level the density of states, per eV and atom and averaged over about 0.1 eV, is highest (0.47) at +0.15 eV. Within 1.5 eV of the Fermi level it is lowest (0.30) at +0.80 eV."]}, "run_times": {"this_property": ["Our DFT code, r²SCAN single point with density of states, 2 runs (10 atoms, 224 k-points, 1,456-point k-mesh for the density of states): 38 to 59 s each on 16 vCPUs (AMD EPYC).", "Of these, the runs added for the analysis of the shells (methods run: r²SCAN) used 16 vCPU-minutes.", "Of these, the runs added for the analysis of the Fermi level (methods run: r²SCAN) used 10 vCPU-minutes.", "A calculation may also rest on runs that weren't added for it."]}}